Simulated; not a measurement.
{"material": "amorphous SiO₂/largely crystalline HfO₂ with an oxide layer of 50% Be and 50% P", "family": "dipole layers between amorphous silica and largely crystalline hafnia", "design": {"dopant": "Be", "codopant": "P", "share": 50}, "added_cations_1e14_per_cm2": {"Be": 3.63, "P": 3.63}, "method": "Learned potentials made this structure. NEP89 quenched the two films, and PET-MAD relaxed them, and then, with every mass set to 25 u, melted the middle of the stack at 5000 K, held it at 3200 K for 4.5 ps, cooled it to 1400 K in 9 ps and then to 100 K, and relaxed it. r²SCAN at 500 eV (PAW, Γ point, dipole correction) then relaxed it for up to 12 steps, towards 0.12 eV/Å. Atoms tagged 0 stayed where the potentials put them, and those tagged 2 moved as one body. The undoped stacks' and crystalline oxides' values were calculated beforehand in the DFT code, with the same PAW files. A threshold shift is the vacuum step of a blank, which is the same stack with a layer of HfO₂, less this stack's. In trials with P alone, no chain of bonds joined the silica to the hafnia in 3 of 16 cells. The shift of such a cell is that of two separate faces with the oxide between them, and not of a bonded gate stack.", "check_against_measurements": "This method missed its check: for six elements, differences between mean shifts were 0.32 V off, where 0.25 was allowed and predicting no change gives 0.44. That supports a large change's direction, and not its size. The other quantities are unchecked. No measured shift was compared for Be. No measured shift was compared for P.", "limits": "There is no silicon channel, gate metal or fixed charge, and the layer was put at the interface by hand. The potentials have no explicit long-range electrostatics. PET-MAD's energies favour large dipoles more than r²SCAN's do, so it probably exaggerates differences between layers. The slab's free faces can set its gap. The melt's height is fixed by an assumed volume for each oxide, which the added thickness mostly repeats.", "note": "This is one small glass. Its step scatters from glass to glass by 0.6 to 1.2 V, depending on the layer, so only the mean of many is a prediction. A state's shares are as the DFT code divides it among the atoms, and another division would give other shares.", "zero_of_the_shifts": "The blank only adds HfO₂ to HfO₂, which should shift nothing, yet its vacuum step lies 0.26 ± 0.05 V from that of the stack with no layer, for an unknown cause. So the zero of these shifts is unsure by about that much, and those from the blank were mostly more negative than the measured ones. This layer's mean shift is negative from the blank and positive from the stack with no layer, so the calculation doesn't show which way it moves a threshold.", "threshold_shift_of_all_cells_V": {"mean": -0.254, "standard_error": 0.106, "cells": 126, "mean_from_the_stack_with_no_layer": 0.026}, "r2SCAN": {"vacuum_step_hafnia_less_silica_eV": -0.795, "slab_gap_eV": 4.167, "highest_filled_state_shares": {"Si": 0.0, "O": 0.95, "Hf": 0.04, "P": 0.01, "Be": 0.0}, "lowest_empty_state_shares": {"Si": 0.0, "O": 0.39, "Hf": 0.61, "P": 0.0, "Be": 0.0}, "threshold_shift_V": -0.678, "largest_force_left_eV_per_angstrom": 0.112, "dopants": {"Be": {"effective_coordination_number": 2.87, "oxygen_bond_angstrom": 1.535, "share_of_its_oxygens_on_Si": 0.58, "share_of_its_oxygens_on_Hf": 0.17}, "P": {"effective_coordination_number": 3.92, "oxygen_bond_angstrom": 1.534, "share_of_its_oxygens_on_Si": 0.0, "share_of_its_oxygens_on_Hf": 0.73}}, "Si_O_Si_bridges": 46, "oxygens_on_one_Si": 4, "O_O_bonds": 0}, "structure_from_the_learned_potentials": {"cell_angstrom": [10.5, 10.5, 29.0], "elements": "Si Si O O O O O Si O O Si O O O Si O O O Si O O Si Si O O O O Si O O O O Si O Si O Si O Si O O O O O Si O Si Si Si O O Si Si O O O O O O Si O O O O O Si O Si Si O Si O O O O Hf O Hf Hf Hf O O O O O O Hf Hf Hf O O O Hf Hf Hf O O O O O Hf O O O O Hf Hf O O Hf O Hf O O O Hf Hf O O O Hf Hf O O Hf O Hf Hf O Hf O Hf O O O O O O O O O O O O O P O O O O O O O Be Be O P O O P O O Be O P Be", "tags": "0001110101000000110010010001101100011110110111111000000001011011000101102221221221121121121221121121222211112222121212121211112221221111111122221111111111111111111111", "positions_angstrom": [[7.484, 8.54, 6.208], [7.099, 0.85, 6.197], [1.597, 6.34, 5.866], [5.661, 0.287, 11.938], [5.414, 5.405, 11.96], [8.123, 9.71, 11.456], [4.735, 9.194, 8.875], [1.622, 8.686, 11.584], [6.748, 2.186, 5.331], [10.385, 0.673, 11.071], [2.865, 2.581, 6.334], [6.34, 3.605, 7.441], [8.898, 7.745, 6.255], [1.711, 3.65, 5.897], [1.023, 4.974, 6.508], [5.766, 0.5, 7.097], [2.899, 4.825, 12.313], [8.107, 4.647, 11.938], [5.43, 6.338, 5.972], [4.28, 2.982, 5.693], [7.674, 1.883, 11.382], [6.027, 9.98, 8.347], [9.657, 0.68, 8.027], [8.409, 2.863, 13.869], [5.428, 6.012, 7.587], [2.886, 7.628, 7.823], [1.308, 4.886, 8.11], [4.282, 4.285, 11.635], [1.666, 6.126, 10.294], [9.919, 5.189, 6.316], [6.711, 0.298, 9.539], [9.813, 5.145, 9.948], [6.574, 5.019, 8.224], [10.076, 2.051, 8.822], [5.82, 3.424, 5.9], [1.627, 2.66, 10.224], [7.021, 0.492, 11.098], [4.912, 2.911, 12.187], [1.77, 5.892, 11.904], [6.456, 7.503, 5.542], [3.857, 1.398, 10.343], [9.91, 3.078, 11.491], [7.07, 8.876, 7.757], [2.054, 7.362, 12.447], [6.865, 5.62, 11.282], [6.63, 4.95, 9.817], [9.692, 4.696, 11.474], [4.413, 1.371, 11.916], [9.633, 9.795, 10.668], [3.097, 2.569, 7.933], [2.08, 8.963, 5.737], [1.762, 10.338, 6.567], [2.645, 7.499, 6.218], [8.332, 1.097, 7.217], [2.472, 10.2, 8.011], [7.482, 9.965, 5.397], [10.321, 6.966, 8.267], [2.525, 8.798, 10.226], [4.007, 6.961, 5.529], [0.568, 5.842, 9.169], [1.647, 9.87, 12.581], [2.395, 1.121, 5.813], [9.404, 9.96, 9.077], [3.883, 3.998, 10.061], [0.201, 0.15, 6.897], [9.241, 6.435, 7.145], [7.943, 5.784, 7.837], [0.134, 2.098, 10.364], [3.154, 8.936, 8.745], [0.026, 8.528, 11.075], [3.125, 2.638, 9.558], [5.884, 4.93, 5.244], [5.595, 4.16, 21.739], [5.597, 7.661, 21.732], [8.122, 0.667, 21.933], [7.636, 7.56, 18.908], [8.119, 7.665, 21.93], [4.338, 0.66, 23.316], [3.99, 0.901, 19.914], [9.588, 4.163, 23.328], [2.868, 7.658, 21.923], [1.533, 6.794, 16.413], [9.729, 4.778, 16.228], [0.348, 0.674, 21.735], [9.46, 0.642, 18.973], [1.616, 5.825, 20.16], [4.34, 4.159, 23.322], [5.906, 4.29, 19.409], [6.552, 7.377, 15.454], [5.628, 2.413, 23.696], [4.966, 6.281, 16.072], [0.344, 4.161, 21.745], [9.588, 7.664, 23.317], [4.48, 7.535, 19.923], [7.814, 4.345, 16.109], [3.189, 2.406, 23.751], [1.356, 9.475, 20.143], [7.063, 2.553, 20.09], [0.38, 9.415, 23.679], [0.985, 2.921, 15.127], [1.756, 9.411, 22.212], [0.346, 7.66, 21.735], [2.872, 0.664, 21.926], [3.189, 9.409, 23.737], [0.663, 1.337, 17.036], [7.607, 0.729, 19.501], [2.756, 4.165, 19.449], [4.205, 5.536, 19.954], [8.438, 5.919, 23.75], [9.592, 0.665, 23.32], [5.599, 0.671, 21.737], [1.752, 2.411, 22.225], [5.475, 8.096, 18.309], [5.628, 9.412, 23.684], [1.96, 2.081, 19.967], [7.004, 5.913, 22.222], [0.954, 0.542, 18.87], [8.12, 4.164, 21.942], [7.38, 7.108, 11.421], [3.19, 5.914, 23.748], [0.788, 7.588, 19.632], [7.007, 9.415, 22.22], [7.711, 7.741, 16.969], [5.76, 9.543, 15.739], [4.713, 9.721, 17.389], [1.571, 4.116, 17.926], [4.337, 7.658, 23.312], [1.752, 5.908, 22.224], [8.441, 9.414, 23.748], [1.171, 4.726, 16.174], [0.379, 5.916, 23.696], [7.004, 2.415, 22.227], [7.486, 5.841, 14.84], [5.759, 0.553, 18.571], [4.39, 2.875, 19.739], [3.105, 0.375, 18.21], [6.701, 6.153, 20.058], [9.497, 7.153, 19.16], [7.179, 4.698, 17.929], [3.491, 1.032, 13.123], [8.44, 2.413, 23.756], [5.628, 5.912, 23.688], [0.38, 2.41, 23.699], [2.869, 4.16, 21.939], [5.691, 3.91, 15.679], [2.081, 8.0, 17.16], [7.477, 0.601, 14.318], [4.403, 4.445, 17.765], [0.91, 8.86, 17.717], [6.922, 8.559, 13.726], [8.037, 2.231, 16.207], [3.141, 8.77, 16.406], [0.284, 5.393, 12.421], [8.265, 2.89, 12.307], [6.581, 9.889, 14.476], [7.357, 9.297, 20.041], [0.759, 1.479, 15.529], [1.731, 0.493, 14.969], [2.718, 7.494, 18.531], [4.567, 4.768, 16.224], [9.831, 1.017, 14.905], [4.101, 9.424, 20.257], [2.304, 0.263, 13.551], [3.21, 4.573, 15.57], [8.391, 1.67, 14.844], [7.444, 8.326, 12.305]]}, "structure_after_r2SCAN": {"cell_angstrom": [10.5, 10.5, 29.0], "elements": "Si Si O O O O O Si O O Si O O O Si O O O Si O O Si Si O O O O Si O O O O Si O Si O Si O Si O O O O O Si O Si Si Si O O Si Si O O O O O O Si O O O O O Si O Si Si O Si O O O O Hf O Hf Hf Hf O O O O O O Hf Hf Hf O O O Hf Hf Hf O O O O O Hf O O O O Hf Hf O O Hf O Hf O O O Hf Hf O O O Hf Hf O O Hf O Hf Hf O Hf O Hf O O O O O O O O O O O O O P O O O O O O O Be Be O P O O P O O Be O P Be", "tags": "0001110101000000110010010001101100011110110111111000000001011011000101102221221221121121121221121121222211112222121212121211112221221111111122221111111111111111111111", "positions_angstrom": [[7.484, 8.54, 6.208], [7.099, 0.85, 6.197], [1.597, 6.34, 5.866], [5.695, 0.34, 11.927], [5.438, 5.484, 11.894], [8.143, 9.73, 11.406], [4.735, 9.194, 8.875], [1.656, 8.702, 11.584], [6.748, 2.186, 5.331], [10.422, 0.682, 11.054], [2.865, 2.581, 6.334], [6.34, 3.605, 7.441], [8.898, 7.745, 6.255], [1.711, 3.65, 5.897], [1.023, 4.974, 6.508], [5.766, 0.5, 7.097], [2.94, 4.85, 12.264], [8.134, 4.655, 11.905], [5.43, 6.338, 5.972], [4.28, 2.982, 5.693], [7.721, 1.91, 11.281], [6.027, 9.98, 8.347], [9.657, 0.68, 8.027], [8.207, 2.884, 13.8], [5.428, 6.012, 7.587], [2.886, 7.628, 7.823], [1.308, 4.886, 8.11], [4.327, 4.336, 11.583], [1.677, 6.149, 10.285], [9.919, 5.189, 6.316], [6.709, 0.306, 9.522], [9.842, 5.138, 9.951], [6.574, 5.019, 8.224], [10.076, 2.051, 8.822], [5.82, 3.424, 5.9], [1.643, 2.686, 10.211], [7.048, 0.52, 11.067], [4.986, 2.972, 12.122], [1.802, 5.912, 11.892], [6.456, 7.503, 5.542], [3.877, 1.434, 10.341], [9.943, 3.084, 11.498], [7.07, 8.876, 7.757], [2.076, 7.379, 12.448], [6.906, 5.632, 11.233], [6.65, 4.894, 9.806], [9.727, 4.698, 11.478], [4.455, 1.436, 11.903], [9.665, 9.809, 10.658], [3.097, 2.569, 7.933], [2.08, 8.963, 5.737], [1.762, 10.338, 6.567], [2.645, 7.499, 6.218], [8.332, 1.097, 7.217], [2.472, 10.2, 8.011], [7.482, 9.965, 5.397], [10.321, 6.966, 8.267], [2.542, 8.779, 10.219], [4.007, 6.961, 5.529], [0.579, 5.848, 9.166], [1.751, 9.917, 12.529], [2.395, 1.121, 5.813], [9.426, 9.953, 9.067], [3.904, 4.035, 10.016], [0.201, 0.15, 6.897], [9.241, 6.435, 7.145], [7.943, 5.784, 7.837], [0.156, 2.113, 10.357], [3.154, 8.936, 8.745], [0.056, 8.551, 11.09], [3.142, 2.666, 9.551], [5.884, 4.93, 5.244], [5.366, 4.271, 21.356], [5.368, 7.772, 21.35], [7.893, 0.778, 21.55], [7.373, 7.684, 18.584], [7.89, 7.776, 21.547], [4.109, 0.771, 22.933], [3.805, 0.989, 19.552], [9.359, 4.274, 22.945], [2.639, 7.768, 21.54], [1.247, 6.909, 16.029], [9.469, 4.796, 15.854], [0.118, 0.784, 21.352], [9.229, 0.698, 18.603], [1.389, 5.953, 19.782], [4.11, 4.269, 22.939], [5.667, 4.363, 19.05], [6.328, 7.397, 15.139], [5.399, 2.523, 23.313], [4.744, 6.319, 15.759], [0.115, 4.272, 21.362], [9.359, 7.774, 22.934], [4.176, 7.65, 19.562], [7.57, 4.304, 15.744], [2.96, 2.517, 23.368], [1.115, 9.565, 19.768], [6.833, 2.65, 19.714], [0.151, 9.526, 23.296], [0.784, 3.026, 14.758], [1.527, 9.522, 21.829], [0.117, 7.77, 21.352], [2.643, 0.774, 21.543], [2.96, 9.519, 23.354], [0.488, 1.602, 16.8], [7.378, 0.847, 19.09], [2.524, 4.278, 19.088], [3.975, 5.644, 19.595], [8.209, 6.029, 23.367], [9.362, 0.775, 22.937], [5.37, 0.782, 21.354], [1.523, 2.522, 21.842], [5.199, 8.234, 17.971], [5.399, 9.522, 23.301], [1.699, 2.227, 19.614], [6.775, 6.024, 21.839], [0.724, 0.687, 18.59], [7.891, 4.275, 21.559], [7.475, 7.105, 11.262], [2.961, 6.024, 23.365], [0.536, 7.693, 19.248], [6.778, 9.526, 21.837], [7.464, 7.802, 16.646], [5.514, 9.618, 15.375], [4.446, 9.824, 16.997], [1.321, 4.304, 17.57], [4.108, 7.769, 22.929], [1.523, 6.019, 21.841], [8.212, 9.525, 23.365], [0.917, 4.847, 15.817], [0.15, 6.026, 23.313], [6.775, 2.525, 21.844], [7.246, 5.854, 14.524], [5.498, 0.631, 18.204], [4.146, 2.968, 19.412], [2.855, 0.435, 17.89], [6.508, 6.215, 19.667], [9.238, 7.294, 18.804], [6.931, 4.662, 17.544], [3.548, 1.123, 13.128], [8.211, 2.524, 23.373], [5.399, 6.023, 23.305], [0.151, 2.521, 23.316], [2.64, 4.27, 21.556], [5.412, 3.929, 15.318], [1.812, 8.115, 16.769], [7.417, 0.542, 14.094], [4.154, 4.483, 17.42], [0.653, 8.98, 17.315], [6.763, 8.566, 13.45], [7.818, 2.134, 16.071], [2.891, 8.848, 16.003], [0.321, 5.402, 12.424], [8.225, 2.932, 12.237], [6.4, 9.908, 14.158], [7.118, 9.432, 19.67], [0.616, 1.627, 15.298], [1.63, 0.637, 14.832], [2.46, 7.607, 18.133], [4.318, 4.815, 15.887], [9.709, 1.056, 14.711], [3.834, 9.525, 19.98], [2.333, 0.36, 13.5], [2.956, 4.676, 15.224], [8.242, 1.626, 14.711], [7.441, 8.337, 12.123]]}, "run_times": ["melt and quench of 2 cells with the learned potential PET-MAD, 64 runs (166 atoms): 2,256 to 5,092 s each on 4 vCPUs (AMD EPYC, Intel Xeon).", "r²SCAN relaxation, 126 runs (166 atoms): 120 to 810 s each on 16 vCPUs (AMD EPYC, Intel Xeon).", "HSE06 single point, 4 runs (166 atoms): 592 to 668 s each on 16 vCPUs (AMD EPYC, Intel Xeon)."]}